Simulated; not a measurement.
{"formula": "PaSbSe4", "space_group": "C2/m", "property": "band gap", "method": {"name": "HSE06, without phonons or spin–orbit coupling, but for the values that name the coupling", "program": "dft", "known_error": "In our three tests on gaps that end in an empty f level, HSE06 without spin–orbit coupling lay 0 to 1.1 eV above the measured optical gap."}, "notes": ["HSE06's band edges were sought on its k-mesh, at points where the ground state's bands lie at or near their edges, and where its own levels pointed to a narrower gap. So a place that symmetry doesn't fix is usually taken from those bands, and is only rough.", "The change that spin–orbit coupling makes to the gap is from HSE06 made self-consistent with it.", "Coordinates of k are in the reciprocal axes of the conventional cell.", "The remaining notes are on the crystal's structure and ground state.", "Few compounds of Pa have been made, so a missing competing phase is likelier than usual."], "values": {"band_gap_eV": 1.52, "gap_type": "indirect", "valence_top_at": "zone-boundary point k = (0, 0, 0.5)", "conduction_bottom_at": "near k = (0, 0.44, 0.5)", "least_direct_gap_eV": 1.86, "least_direct_gap_at": "near k = (0.08, 0.38, −0.01)", "band_gap_with_spin_orbit_eV": 1.43, "least_direct_gap_with_spin_orbit_eV": 1.64}, "structure": {"cell": {"a": 14.096, "b": 4.125, "c": 7.1, "beta": 120.16}, "sites": [["Pa", "2a", 0, 0, 0], ["Sb", "2d", 0, 0.5, 0.5], ["Se", "4i", 0.1255, 0, 0.805], ["Se", "4i", 0.3747, 0, 0.7155]], "relaxed_in": "r²SCAN+rVV10", "starting_structure": "a calculated one from the Alexandria database"}, "ground_state": {"method": "r²SCAN+rVV10", "program": "dft", "energy_above_hull_meV_per_atom": 19, "band_gap_eV": 0.93, "band_gap_with_spin_orbit_eV": 0.77, "magnetic_order": "none"}, "run_times": {"this_property": ["HSE06 single point with band energies, 2 runs (6 atoms): 38 s (30 k-points, bands at 4 k-points) and 2.6 min (108 k-points, bands at 8 k-points) on 16 vCPUs.", "HSE06+SOC single point with band energies (6 atoms, 30 k-points, bands at 4 k-points): 4.0 min on 16 vCPUs (AMD EPYC).", "Together these used 1.9 vCPU-hours."]}}